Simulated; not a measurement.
{"formula": "Y2Mo2O7", "space_group": "I4_1/a", "property": "surface energy and band edges", "of": {"face": "(2 1 3)", "terminations": ["YMoO4 (out of Y3MoO4), with 2 O at 0.59 Å beneath it as cut", "2 O, with 2 Y (out of Y3MoO4) at 0.32 Å and 2 O at 0.64 Å beneath it as cut"]}, "method": {"name": "r²SCAN+U (U = 2.7 eV on Mo) on a slab", "program": "dft"}, "notes": ["Those differ slightly, which adds to the error of any difference between the runs, and can by itself fail a check.", "The cut isn't flat, but goes round some atoms.", "The cut breaks 10.4 Y–O (2.23 to 2.53 Å) and 7.8 Mo–O (2.00 to 2.07 Å) bonds per nm², for the two new faces together.", "The slab's two sides differ, so its energy and stress are their means, and any pair of numbers is in the order of the terminations.", "With a U, the d or f electrons at a face may have several states, and no other was sought.", "The slab is bare and stoichiometric. A learned potential (PET-OMat) chose its cut.", "The remaining notes are on the crystal's structure and ground state.", "The gap in r²SCAN+U may be too narrow, but a U on Mo or W can also open a gap in a crystal that is really a metal.", "r²SCAN+U can choose the wrong magnetic order, or give one to a crystal that really has none.", "With a U, an order of the d orbitals can distort a crystal far more than it really does."], "caution": "Some of these results are doubtful; see the notes after them.", "values": {"mean_surface_energy_J_per_m2": null, "ionisation_energy_eV": null, "electron_affinity_eV": null}, "structure": {"origin_choice": 2, "cell": {"a": 7.288, "c": 10.278}, "sites": [["Y", "8c", 0, 0, 0], ["Mo", "8d", 0, 0, 0.5], ["O", "4a", 0, 0.25, 0.125], ["O", "8e", 0, 0.25, 0.4129], ["O", "16f", 0.2102, 0.0337, 0.6334]], "relaxed_in": "r²SCAN+U (U = 2.7 eV on Mo)", "starting_structure": "a measured one from the Crystallography Open Database", "slab": {"atoms": 176, "thickness_A": 18.9, "surface_cell": {"a": 7.28, "b": 16.29, "gamma": 77.1}}}, "ground_state": {"method": "r²SCAN+U", "program": "dft", "energy_above_hull_meV_per_atom": 0, "magnetic_order": "ferromagnetic"}, "notes_on_the_results": {"notes": ["As cut, the slab has an electric field inside, from a polar cut or from charge that passes between its sides, and it wasn't relaxed. Another termination of this face needn't have one. Such a field tilts a slab's levels, and makes its energy depend on its thickness. So its figures are unreliable, and none is given as a value.", "The remaining notes are on the crystal's structure and ground state.", "The crystal's relaxation began in space group Fd-3m with 22 atoms in the primitive cell, and didn't keep that symmetry.", "The gap depends on the magnetic order: on the k-points of the final runs in r²SCAN+U, an order with opposed spins at +9.6 meV per Mo has a gap about 0.3 eV wider than the given order's."], "on_the_method": {"known_error": "None applies, since it gives no value."}}, "run_times": {"this_property": ["The learned potential PET-OMat, first guess at the structure, which DFT may not use (22 atoms): 10 s on 4 vCPUs (Intel Xeon).", "The learned potential PET-OMat, screening and relaxations of candidate slabs, 6 runs: from 13 s (at most 96 atoms) to 5.0 min (at most 96 atoms, 8 faces) on 16 vCPUs (AMD EPYC), summing to 14 min.", "r²SCAN+U single point, 14 runs (spin-polarised): from 20 s (22 atoms, 96 k-points) to 21 min (110 atoms, 12 k-points, cell with vacuum) on 16 vCPUs (AMD EPYC), summing to 58 min.", "r²SCAN+U single point, 7 runs (spin-polarised, cell with vacuum): from 12 min (110 atoms, 12 k-points) to 77 min (110 atoms, 48 k-points) on 32 vCPUs, summing to 4.9 h.", "r²SCAN+U single point, with its SCF unconverged (110 atoms, 12 k-points, spin-polarised, cell with vacuum): 40 min on 32 vCPUs (AMD EPYC).", "r²SCAN+U single point, 4 runs (spin-polarised, cell with vacuum): from 30 min to 4.1 h (both of those: 110 atoms, 12 k-points) on 32 vCPUs, summing to 8.9 h.", "r²SCAN+U relaxation in a fixed cell, 5 runs (spin-polarised): from 76 s (22 atoms, 120 k-points, 7 steps) to 15 min (110 atoms, 12 k-points, cell with vacuum, 11 steps) on 16 vCPUs (AMD EPYC), summing to 37 min.", "r²SCAN+U single point with band energies (110 atoms, 12 k-points, bands at 17 k-points, spin-polarised, cell with vacuum): 6.2 min on 16 vCPUs (AMD EPYC).", "r²SCAN+U single point with band energies, 2 runs (22 atoms, bands at 1 k-point, spin-polarised): 10 s (3×3×3 k-mesh) and 16 s (4×4×4 k-mesh) on 4 vCPUs (AMD EPYC).", "HSE06 single point with band energies (22 atoms, 3×3×3 k-mesh, bands at 2 k-points, spin-polarised): 58 s on 16 vCPUs (AMD EPYC).", "PBEsol+U single point, 2 runs (22 atoms, 2×2×2 k-mesh, spin-polarised): 6 to 8 s each on 4 vCPUs.", "PBEsol+U search for the lowest filling of the orbitals (22 atoms, 2×2×2 k-mesh, spin-polarised, light settings): 31 s on 4 vCPUs (AMD EPYC 9R45).", "HSE06 single point with band energies (22 atoms, 3×3×3 k-mesh, bands at 2 k-points, spin-polarised): 81 s on 16 vCPUs (AMD EPYC).", "Together these used 493 vCPU-hours.", "These runs were for 8 cuts of its faces together."]}}